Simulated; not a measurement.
{"material": "β-In₀.₂₅Ga₁.₇₅O₃/β-Al₀.₂₅In₀.₅Ga₁.₂₅O₃ on β-Al₀.₂₅In₀.₅Ga₁.₂₅O₃(−201)", "family": "junctions of β-Ga₂O₃'s alloys", "design": {"substrate": "beta-Al0.25In0.5Ga1.25O3", "face": "-201", "first": "beta-In0.25Ga1.75O3", "second": "beta-Al0.25In0.5Ga1.25O3"}, "junction": "β-In₀.₂₅Ga₁.₇₅O₃/β-Al₀.₂₅In₀.₅Ga₁.₂₅O₃ on β-Al₀.₂₅In₀.₅Ga₁.₂₅O₃(−201)", "structure": "β-gallia", "substrate": "β-Al₀.₂₅In₀.₅Ga₁.₂₅O₃", "face": "(−201)", "method": {"program": "dft", "version": "0.2.0 for most permittivities and relaxations of superlattices", "settings": "PAW at 520 eV. Each layer is relaxed in r²SCAN as a strained bulk crystal. Its band edges are those of a dielectric-dependent hybrid, which is PBE0 with its share of exact exchange set once to the inverse of the layer's electronic permittivity in r²SCAN. r²SCAN adds the shifts from a finer k-mesh and from spin–orbit coupling. The potentials at the atoms of an r²SCAN superlattice line up the two layers, whose middles are held while the interfaces relax, and the barriers are the mean of its two interfaces'."}, "check_against_measurements": {"summary": "The barrier for electrons was compared with 10 measured junctions of β-(Al,Ga)₂O₃ on β-Ga₂O₃ (Bhuiyan et al., 2020, 2021 and 2023; Wakabayashi et al., 2018), each a valence offset from photoemission plus measured gaps, with up to 52% Al, which was rounded to eighths. Its mean error was 0.07 eV in a value and 0.12 eV in a change between two junctions, but nine of the ten come from one laboratory and are uncertain by 0.15 to 0.2 eV, and four are on (100), which isn't offered here since its calculated value depends by up to 0.2 eV on where the alloy's cell is cut. The barrier for holes, on which the type of alignment rests, failed its check, and the face's effect, alloys with In or more Al, other substrates and the gaps are unchecked.", "properties": {"barrier for electrons": {"bar": "met", "least_change_taken_as_resolved": "0.2 eV"}}, "failed": {"barrier for holes": "an error in a change of 0.133 eV, against a bar of 0.06 and 0.125 for predicting no change"}}, "warnings": "An alloy is one small ordered cell, the interfaces are undoped, and the atoms don't vibrate. Whether a layer could be grown, or would relax its strain, separate or take another structure, is untested.", "definitions": "The barrier for electrons is the second layer's conduction edge less the first's, and that for holes is the first's valence edge less the second's. Of the four methods, the last is the result, and the only one that the check against measurements speaks of. The substrate only sets the lattice in the plane. Strain is positive under tension, against a lattice that in an alloy is interpolated linearly between calculated ones.", "barriers_from_the_first_layer_into_the_second_eV": {"r²SCAN": {"electrons": 0.14, "holes": -0.226}, "HSE06": {"electrons": 0.111, "holes": -0.234}, "dielectric-dependent hybrid": {"electrons": 0.136, "holes": -0.188}, "that hybrid with spin–orbit coupling": {"electrons": 0.136, "holes": -0.188}}, "calculated_alignment": "staggered (type II)", "layers": [{"material": "β-In₀.₂₅Ga₁.₇₅O₃", "is_an_ordered_model_of_an_alloy": true, "strains_along_the_cell_vectors_in_the_plane_percent": [1.28, 1.0], "principal_strains_in_the_plane_percent": [1.0, 1.28], "strain_along_the_growth_percent": -0.97, "mean_bonds_A": {"In–O": 2.151, "Ga–O": 2.021, "Ga–O in tetrahedra": 1.853}, "electronic_permittivity_r2scan": 3.84, "share_of_exact_exchange": 0.26, "orbitals_of_the_edges_r2scan": {"valence": {"O 2p": 0.985, "Ga 3d": 0.01}, "conduction": {"O 2s": 0.305, "O 2p": 0.014, "In 5s": 0.108, "Ga 4s": 0.563, "Ga 4p": 0.009}}, "gap_eV": {"r²SCAN": 2.654, "HSE06": 3.781, "dielectric-dependent hybrid": 4.599, "that hybrid with spin–orbit coupling": 4.6}, "structure_before_relaxing_A": {"symbols": ["O", "O", "O", "O", "O", "O", "O", "O", "O", "O", "O", "O", "In", "Ga", "Ga", "Ga", "Ga", "Ga", "Ga", "Ga"], "cell": [[15.187499, 0.0, 0.0], [0.0, 3.117, 0.0], [3.437851, 0.0, 4.697623]], "positions": [[3.373451, 0.0, 1.019384], [10.9672, 1.5585, 1.019384], [13.437888, 0.0, 1.033477], [5.844139, 1.5585, 1.033477], [8.44403, 0.0, 1.24487], [16.037779, 1.5585, 1.24487], [10.181319, 0.0, 3.452753], [2.58757, 1.5585, 3.452753], [5.187461, 0.0, 3.664146], [12.78121, 1.5585, 3.664146], [15.251898, 0.0, 3.678239], [7.658149, 1.5585, 3.678239], [5.184377, 0.0, 0.028186], [12.778126, 1.5585, 0.028186], [13.440972, 0.0, 4.669437], [5.847223, 1.5585, 4.669437], [15.144196, 0.0, 1.808585], [7.550447, 1.5585, 1.808585], [3.481153, 0.0, 2.889038], [11.074902, 1.5585, 2.889038]]}, "structure_after_relaxing_A": {"symbols": ["O", "O", "O", "O", "O", "O", "O", "O", "O", "O", "O", "O", "In", "Ga", "Ga", "Ga", "Ga", "Ga", "Ga", "Ga"], "cell": [[15.187499, 0.0, 0.0], [0.0, 3.117, 0.0], [3.517656, 0.0, 4.683724]], "positions": [[3.244116, -0.0, 1.045979], [11.056694, 1.5585, 0.998974], [13.463053, -0.0, 1.008386], [5.976918, 1.5585, 1.121939], [8.559283, 0.0, 1.259809], [15.977753, 1.5585, 1.242659], [10.428843, 0.0, 3.390499], [2.595916, 1.5585, 3.457172], [5.098344, -0.0, 3.704632], [12.901102, 1.5585, 3.699185], [15.310395, -0.0, 3.657867], [7.58417, 1.5585, 3.616953], [5.180362, -0.0, -0.013573], [12.782754, 1.5585, 0.006576], [13.583905, 0.0, 4.673649], [5.795846, 1.5585, 4.662325], [15.141034, -0.0, 1.787374], [7.676412, 1.5585, 1.75096], [3.428074, -0.0, 2.909462], [11.266575, 1.5585, 2.856414]]}}, {"material": "β-Al₀.₂₅In₀.₅Ga₁.₂₅O₃", "is_an_ordered_model_of_an_alloy": true, "strains_along_the_cell_vectors_in_the_plane_percent": [0.0, 0.0], "principal_strains_in_the_plane_percent": [0.0, 0.0], "strain_along_the_growth_percent": 0.11, "mean_bonds_A": {"In–O": 2.147, "Al–O": 1.976, "Ga–O": 2.026, "Ga–O in tetrahedra": 1.85}, "electronic_permittivity_r2scan": 3.74, "share_of_exact_exchange": 0.267, "orbitals_of_the_edges_r2scan": {"valence": {"O 2p": 0.984, "Ga 3d": 0.01}, "conduction": {"O 2s": 0.289, "O 2p": 0.052, "In 5s": 0.213, "In 5p": 0.006, "Al 3s": 0.041, "Ga 4s": 0.388, "Ga 4p": 0.01}}, "gap_eV": {"r²SCAN": 2.568, "HSE06": 3.659, "dielectric-dependent hybrid": 4.547, "that hybrid with spin–orbit coupling": 4.548}, "structure_before_relaxing_A": {"symbols": ["O", "O", "O", "O", "O", "O", "O", "O", "O", "O", "O", "O", "In", "Al", "In", "Ga", "Ga", "Ga", "Ga", "Ga"], "cell": [[15.187499, 0.0, 0.0], [0.0, 3.117, 0.0], [3.483534, 0.0, 4.749431]], "positions": [[3.383364, 0.0, 1.030626], [10.977113, 1.5585, 1.030626], [13.447939, 0.0, 1.044875], [5.854189, 1.5585, 1.044875], [8.456136, 0.0, 1.258599], [16.049885, 1.5585, 1.258599], [10.214897, 0.0, 3.490831], [2.621147, 1.5585, 3.490831], [5.223094, 0.0, 3.704556], [12.816843, 1.5585, 3.704556], [15.287668, 0.0, 3.718804], [7.693919, 1.5585, 3.718804], [5.184651, 0.0, 0.028497], [12.7784, 1.5585, 0.028497], [13.486382, 0.0, 4.720934], [5.892633, 1.5585, 4.720934], [15.161784, 0.0, 1.828531], [7.568035, 1.5585, 1.828531], [3.509248, 0.0, 2.9209], [11.102998, 1.5585, 2.9209]]}, "structure_after_relaxing_A": {"symbols": ["O", "O", "O", "O", "O", "O", "O", "O", "O", "O", "O", "O", "In", "Al", "In", "Ga", "Ga", "Ga", "Ga", "Ga"], "cell": [[15.187499, 0.0, 0.0], [0.0, 3.117, 0.0], [3.519304, 0.0, 4.754674]], "positions": [[3.225754, 0.0, 1.087893], [11.242641, 1.5585, 1.02362], [13.555464, 0.0, 0.92438], [5.877258, 1.5585, 1.143511], [8.392288, 0.0, 1.34482], [15.996942, 1.5585, 1.276606], [10.353527, 0.0, 3.391353], [2.630392, 1.5585, 3.529937], [5.106224, 0.0, 3.775657], [12.879123, 1.5585, 3.591964], [15.499099, 0.0, 3.693504], [7.53259, 1.5585, 3.710954], [5.126371, 0.0, -0.012273], [12.910381, 1.5585, -0.008161], [13.607008, 0.0, 4.77445], [5.76893, 1.5585, 4.768368], [15.176989, 0.0, 1.832641], [7.530353, 1.5585, 1.859825], [3.438645, 0.0, 2.956279], [11.218048, 1.5585, 2.881408]]}}], "superlattice": {"thicknesses_A": {"β-Al₀.₂₅In₀.₅Ga₁.₂₅O₃": 14.3, "β-In₀.₂₅Ga₁.₇₅O₃": 14.1}, "atoms_held": [1, 4, 7, 10, 13, 16, 19, 22, 25, 28, 31, 34, 37, 40, 43, 46, 49, 52, 55, 58, 61, 64, 67, 70, 73, 76, 79, 82, 85, 88, 91, 94, 97, 100, 103, 106, 109, 112, 115, 118], "structure_before_relaxing_A": {"symbols": ["O", "O", "O", "O", "O", "O", "O", "O", "O", "O", "O", "O", "O", "O", "O", "O", "O", "O", "O", "O", "O", "O", "O", "O", "O", "O", "O", "O", "O", "O", "O", "O", "O", "O", "O", "O", "In", "In", "In", "Al", "Al", "Al", "In", "In", "In", "Ga", "Ga", "Ga", "Ga", "Ga", "Ga", "Ga", "Ga", "Ga", "Ga", "Ga", "Ga", "Ga", "Ga", "Ga", "O", "O", "O", "O", "O", "O", "O", "O", "O", "O", "O", "O", "O", "O", "O", "O", "O", "O", "O", "O", "O", "O", "O", "O", "O", "O", "O", "O", "O", "O", "O", "O", "O", "O", "O", "O", "In", "In", "In", "Ga", "Ga", "Ga", "Ga", "Ga", "Ga", "Ga", "Ga", "Ga", "Ga", "Ga", "Ga", "Ga", "Ga", "Ga", "Ga", "Ga", "Ga", "Ga", "Ga", "Ga"], "cell": [[15.187499, 0.0, 0.0], [0.0, 3.117, 0.0], [5.923381, 0.0, 28.315194]], "positions": [[3.225754, 0.0, 1.087893], [6.745058, 0.0, 5.842567], [10.264362, 0.0, 10.597241], [11.242641, 1.5585, 1.02362], [14.761945, 1.5585, 5.778294], [3.09375, 1.5585, 10.532968], [13.555464, 0.0, 0.92438], [1.887269, 0.0, 5.679054], [5.406573, 0.0, 10.433728], [5.877258, 1.5585, 1.143511], [9.396562, 1.5585, 5.898185], [12.915866, 1.5585, 10.652859], [8.392288, 0.0, 1.34482], [11.911592, 0.0, 6.099494], [15.430896, 0.0, 10.854168], [0.809443, 1.5585, 1.276606], [4.328747, 1.5585, 6.03128], [7.848051, 1.5585, 10.785954], [10.353527, 0.0, 3.391353], [13.872831, 0.0, 8.146027], [17.392135, 0.0, 12.900701], [2.630392, 1.5585, 3.529937], [6.149696, 1.5585, 8.284611], [9.669, 1.5585, 13.039285], [5.106224, 0.0, 3.775657], [8.625528, 0.0, 8.530331], [12.144832, 0.0, 13.285005], [12.879123, 1.5585, 3.591964], [16.398427, 1.5585, 8.346638], [4.730232, 1.5585, 13.101312], [15.499099, 0.0, 3.693504], [3.830904, 0.0, 8.448178], [7.350208, 0.0, 13.202852], [7.53259, 1.5585, 3.710954], [11.051894, 1.5585, 8.465628], [14.571198, 1.5585, 13.220302], [11.049752, 0.0, 28.302921], [8.645675, 0.0, 4.742401], [12.164979, 0.0, 9.497075], [18.833762, 1.5585, 28.307033], [1.242186, 1.5585, 4.746513], [4.76149, 1.5585, 9.501187], [13.607008, 0.0, 4.77445], [17.126312, 0.0, 9.529124], [5.458117, 0.0, 14.283798], [5.76893, 1.5585, 4.768368], [9.288234, 1.5585, 9.523042], [12.807538, 1.5585, 14.277716], [15.176989, 0.0, 1.832641], [3.508794, 0.0, 6.587315], [7.028098, 0.0, 11.341989], [7.530353, 1.5585, 1.859825], [11.049657, 1.5585, 6.614499], [14.568961, 1.5585, 11.369173], [3.438645, 0.0, 2.956279], [6.957949, 0.0, 7.710953], [10.477253, 0.0, 12.465627], [11.218048, 1.5585, 2.881408], [14.737352, 1.5585, 7.636082], [3.069157, 1.5585, 12.390756], [13.802028, 0.0, 15.310001], [17.319684, 0.0, 19.993725], [5.649841, 0.0, 24.677449], [6.427107, 1.5585, 15.262996], [9.944763, 1.5585, 19.94672], [13.462419, 1.5585, 24.630444], [8.833466, 0.0, 15.272408], [12.351122, 0.0, 19.956132], [15.868778, 0.0, 24.639856], [16.53483, 1.5585, 15.385961], [4.864987, 1.5585, 20.069685], [8.382643, 1.5585, 24.753409], [3.929696, 0.0, 15.523831], [7.447352, 0.0, 20.207555], [10.965008, 0.0, 24.891279], [11.348166, 1.5585, 15.506681], [14.865822, 1.5585, 20.190405], [18.383478, 1.5585, 24.874129], [5.799256, 0.0, 17.654521], [9.316912, 0.0, 22.338245], [12.834568, 0.0, 27.021969], [13.153828, 1.5585, 17.721194], [16.671484, 1.5585, 22.404918], [20.18914, 1.5585, 27.088642], [15.656256, 0.0, 17.968654], [19.173912, 0.0, 22.652378], [7.504069, 0.0, 27.336102], [8.271515, 1.5585, 17.963207], [11.789171, 1.5585, 22.646931], [15.306827, 1.5585, 27.330655], [10.680808, 0.0, 17.921889], [14.198464, 0.0, 22.605613], [17.71612, 0.0, 27.289337], [18.142082, 1.5585, 17.880975], [6.472239, 1.5585, 22.564699], [9.989895, 1.5585, 27.248423], [15.738274, 0.0, 14.250449], [4.068431, 0.0, 18.934173], [7.586087, 0.0, 23.617897], [8.153167, 1.5585, 14.270598], [11.670823, 1.5585, 18.954322], [15.188479, 1.5585, 23.638046], [8.954318, 0.0, 18.937671], [12.471974, 0.0, 23.621395], [15.98963, 0.0, 28.305119], [16.353758, 1.5585, 18.926347], [19.871414, 1.5585, 23.610071], [8.201571, 1.5585, 28.293795], [10.511447, 0.0, 16.051396], [14.029103, 0.0, 20.73512], [17.546759, 0.0, 25.418844], [18.234324, 1.5585, 16.014982], [6.564481, 1.5585, 20.698706], [10.082137, 1.5585, 25.38243], [13.985986, 0.0, 17.173484], [17.503642, 0.0, 21.857208], [5.833799, 0.0, 26.540932], [6.636988, 1.5585, 17.120436], [10.154644, 1.5585, 21.80416], [13.6723, 1.5585, 26.487884]]}, "structure_after_relaxing_A": {"symbols": ["O", "O", "O", "O", "O", "O", "O", "O", "O", "O", "O", "O", "O", "O", "O", "O", "O", "O", "O", "O", "O", "O", "O", "O", "O", "O", "O", "O", "O", "O", "O", "O", "O", "O", "O", "O", "In", "In", "In", "Al", "Al", "Al", "In", "In", "In", "Ga", "Ga", "Ga", "Ga", "Ga", "Ga", "Ga", "Ga", "Ga", "Ga", "Ga", "Ga", "Ga", "Ga", "Ga", "O", "O", "O", "O", "O", "O", "O", "O", "O", "O", "O", "O", "O", "O", "O", "O", "O", "O", "O", "O", "O", "O", "O", "O", "O", "O", "O", "O", "O", "O", "O", "O", "O", "O", "O", "O", "In", "In", "In", "Ga", "Ga", "Ga", "Ga", "Ga", "Ga", "Ga", "Ga", "Ga", "Ga", "Ga", "Ga", "Ga", "Ga", "Ga", "Ga", "Ga", "Ga", "Ga", "Ga", "Ga"], "cell": [[15.187499, 0.0, 0.0], [0.0, 3.117, 0.0], [5.923381, 0.0, 28.315194]], "positions": [[3.251273, 0.0, 1.082513], [6.745058, 0.0, 5.842567], [10.265727, 0.0, 10.572785], [11.117933, 1.5585, 0.984883], [14.761945, 1.5585, 5.778294], [3.091224, 1.5585, 10.523998], [13.493534, 0.0, 0.955942], [1.887269, 0.0, 5.679054], [5.391652, 0.0, 10.420771], [5.993988, 1.5585, 1.145109], [9.396562, 1.5585, 5.898185], [12.896278, 1.5585, 10.653731], [8.57984, 0.0, 1.279662], [11.911592, 0.0, 6.099494], [15.421294, 0.0, 10.83967], [0.793392, 1.5585, 1.260236], [4.328747, 1.5585, 6.03128], [7.847764, 1.5585, 10.780231], [10.368383, 0.0, 3.427523], [13.872831, 0.0, 8.146027], [17.391893, 0.0, 12.879246], [2.625615, 1.5585, 3.523468], [6.149696, 1.5585, 8.284611], [9.725557, 1.5585, 12.995437], [5.100196, 0.0, 3.77885], [8.625528, 0.0, 8.530331], [12.165529, 0.0, 13.266678], [12.86008, 1.5585, 3.566154], [16.398427, 1.5585, 8.346638], [4.725942, 1.5585, 13.095724], [15.493885, 0.0, 3.686347], [3.830904, 0.0, 8.448178], [7.309944, 0.0, 13.162476], [7.566682, 1.5585, 3.663327], [11.051894, 1.5585, 8.465628], [14.573408, 1.5585, 13.196553], [11.105808, 0.0, 28.333158], [8.645675, 0.0, 4.742401], [12.167705, 0.0, 9.474114], [18.733538, 1.5585, 28.358383], [1.242186, 1.5585, 4.746513], [4.750045, 1.5585, 9.482495], [13.591311, 0.0, 4.7507], [17.126312, 0.0, 9.529124], [5.442827, 0.0, 14.28648], [5.775078, 1.5585, 4.746984], [9.288234, 1.5585, 9.523042], [12.817753, 1.5585, 14.254509], [15.153168, 0.0, 1.823591], [3.508794, 0.0, 6.587315], [7.012398, 0.0, 11.304239], [7.688627, 1.5585, 1.791449], [11.049657, 1.5585, 6.614499], [14.558451, 1.5585, 11.346471], [3.434795, 0.0, 2.956384], [6.957949, 0.0, 7.710953], [10.520636, 0.0, 12.419745], [11.184451, 1.5585, 2.847944], [14.737352, 1.5585, 7.636082], [3.073121, 1.5585, 12.377488], [13.778914, 0.0, 15.315148], [17.319684, 0.0, 19.993725], [5.648262, 0.0, 24.700007], [6.560485, 1.5585, 15.306862], [9.944763, 1.5585, 19.94672], [13.469348, 1.5585, 24.639316], [8.896227, 0.0, 15.235953], [12.351122, 0.0, 19.956132], [15.885, 0.0, 24.652], [16.419813, 1.5585, 15.380817], [4.864987, 1.5585, 20.069685], [8.398312, 1.5585, 24.755172], [3.745023, 0.0, 15.583666], [7.447352, 0.0, 20.207555], [10.971762, 0.0, 24.900448], [11.366336, 1.5585, 15.523665], [14.865822, 1.5585, 20.190405], [18.383988, 1.5585, 24.877613], [5.784043, 0.0, 17.624256], [9.316912, 0.0, 22.338245], [12.839494, 0.0, 27.039639], [13.160642, 1.5585, 17.729295], [16.671484, 1.5585, 22.404918], [20.137114, 1.5585, 27.127439], [15.663868, 0.0, 17.966695], [19.173912, 0.0, 22.652378], [7.48616, 0.0, 27.355225], [8.290628, 1.5585, 17.98482], [11.789171, 1.5585, 22.646931], [15.323643, 1.5585, 27.336127], [10.686734, 0.0, 17.928976], [14.198464, 0.0, 22.605613], [17.764579, 0.0, 27.325984], [18.111565, 1.5585, 17.926587], [6.472239, 1.5585, 22.564699], [9.991471, 1.5585, 27.270011], [15.685937, 0.0, 14.216509], [4.068431, 0.0, 18.934173], [7.583686, 0.0, 23.640038], [8.25948, 1.5585, 14.215641], [11.670823, 1.5585, 18.954322], [15.199331, 1.5585, 23.656814], [8.971882, 0.0, 18.961386], [12.471974, 0.0, 23.621395], [16.017397, 0.0, 28.303743], [16.346951, 1.5585, 18.951407], [19.871414, 1.5585, 23.610071], [8.192655, 1.5585, 28.319088], [10.53698, 0.0, 16.060426], [14.029103, 0.0, 20.73512], [17.563758, 0.0, 25.453699], [18.077665, 1.5585, 16.082166], [6.564481, 1.5585, 20.698706], [10.091749, 1.5585, 25.403744], [13.992118, 0.0, 17.173343], [17.503642, 0.0, 21.857208], [5.796257, 0.0, 26.583101], [6.66817, 1.5585, 17.159549], [10.154644, 1.5585, 21.80416], [13.677045, 1.5585, 26.50313]]}}, "run_times": ["r²SCAN relaxation of a strained layer in the DFT code, 2 runs (20 atoms): 43 to 78 s each on 16 vCPUs (AMD EPYC, Intel Xeon).", "r²SCAN bands and permittivity of a strained layer in the DFT code, 2 runs (20 atoms): 95 to 99 s each on 16 vCPUs (AMD EPYC).", "r²SCAN, HSE06, dielectric-dependent hybrid and spin–orbit levels of a strained layer in the DFT code, 2 runs (20 atoms): 50 to 169 s each on 16 vCPUs (AMD EPYC, Intel Xeon).", "r²SCAN relaxation of the superlattice (120 atoms): 222 s on 16 vCPUs (Intel Xeon)."]}